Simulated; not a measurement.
{"material": "amorphous La₆₀Al₃₃Sc₇ oxynitride with 43% N", "family": "amorphous high-κ oxides", "design": {"base": "La", "second": "Sc", "second_percent": 7, "third": "Al", "third_percent": 33, "fourth": null, "fourth_percent": 0, "nitrogen": 43}, "nominal_atomic_percent": {"Al": 14.77, "La": 26.85, "N": 23.76, "O": 31.49, "Sc": 3.13}, "method": "One cell of this glass, which learned potentials quenched from the melt and DFT then relaxed. One cell's values scatter about the glass's. Springs kept the hot anions from pairing. So fast a quench leaves more disorder than a real glass has, and the composition may really crystallise or unmix. VASP then calculated the cells in r²SCAN+rVV10 at one k-point, without spin. A cell counts as relaxed if no force is over 0.15 eV/Å. A learned potential proposes how the ions follow a strain or a field, and directions in which it slides are pinned. That can leave one cell's modulus a fifth too high. The moduli are Voigt's averages, an upper bound. Neighbours are counted within 1.32 times the cation's usual distance to its three nearest anions, and their means are over the cations. The mean bond length averages each kind of bond's median. The formation energy is from the elements' crystals and molecules, whose runs had their own cutoff and k-meshes, with no correction. The electrons' responses are plain r²SCAN's. The spectrum is of independent electrons on a finer mesh, with the empty bands raised by HSE06's shift. Tauc's line is fitted where α is 30,000 to 200,000 per cm, and no gap is given where it ends well below the cells' lowest transitions. The index is at 633 nm, from ε∞ in a finite field, with that spectrum's dispersion.", "check_against_measurements": {"summary": "Against measurements on dense films and bulk glasses of oxides and oxynitrides, this method's mean error, and its root-mean-square error in a change, were: density 1% low and 5% (45 cases); Young's modulus 18% low and 21% (29 cases); index 1% high and 3% (34 cases); dielectric constant κ 3% low and 37% (76 cases); Tauc gap 13% low and 23% (31 cases, and 1 with no value). Over amorphous materials of all sorts, they were 1% high and 2% for 50 bond lengths, and 1% high and 13% for 53 coordination numbers. No formation energy or thermal conductivity was compared.", "properties": {"density": {"bar": "met", "least_change_taken_as_resolved": "12%"}, "Young's modulus": {"bar": "missed, with an error in a change of 21% (23% among films), against a bar of 11% and 64% for predicting no change", "least_change_taken_as_resolved": "26%"}, "refractive index": {"bar": "missed, with an error in a change of 4.1% among films, against a bar of 3.5% and 19% for predicting no change", "least_change_taken_as_resolved": "7%"}, "dielectric constant κ": {"bar": "missed, with an error in a change of 37% (45% among films), against a bar of 15% and 90% for predicting no change", "least_change_taken_as_resolved": "57%"}, "Tauc gap": {"bar": "missed, with an error in a change of 23%, against a bar of 9% and 39% for predicting no change", "least_change_taken_as_resolved": "26%"}, "mean bond length": {"bar": "missed, with an error in a change of 2.7% among films, against a bar of 2% and 22% for predicting no change", "least_change_taken_as_resolved": "4%"}, "mean coordination number": {"bar": "missed, with an error in a change of 13% (15% among films), against a bar of 10% and 69% for predicting no change", "least_change_taken_as_resolved": "17%"}}}, "known_limit": "In the comparison with measurements, five of nine films with much La or Zr had a calculated κ of 1.6 to 1.8 times the measured one, though two of LaLuO₃ had a third too little. So a rise in κ that comes from adding either may not be real.", "atoms_in_the_cell": {"Al": 14, "La": 26, "N": 23, "O": 30, "Sc": 3}, "density_g_per_cm3": 5.354, "youngs_modulus_gpa": 86.291, "mean_coordination": 5.419, "mean_bond_length_angstrom": 2.337, "formation_energy_ev_per_atom": -2.556, "static_dielectric_constant": 22.455, "refractive_index": 2.262, "tauc_gap_ev": 3.218, "bulk_modulus_gpa": 80.342, "shear_modulus_gpa": 32.661, "electronic_dielectric_constant": 4.823, "hse06_gap_between_levels_at_gamma_ev": 2.83, "failures": [], "structure_from_the_learned_potential": {"cubic_cell_side_angstrom": 11.49, "positions_angstrom": {"Al": [[0.931, 7.706, 1.331], [8.956, 0.535, 3.983], [3.525, 5.564, 9.789], [1.748, 7.643, 9.892], [11.181, 1.116, 4.978], [1.406, 0.922, 10.818], [6.806, 0.962, 1.215], [0.799, 2.451, 7.973], [9.971, 3.101, 7.094], [8.826, 3.522, 4.409], [6.174, 5.352, 10.087], [8.223, 6.902, 10.222], [5.841, 7.791, 10.383], [0.976, 6.623, 4.135]], "La": [[0.733, 4.19, 10.789], [10.093, 1.272, 0.97], [3.051, 10.669, 8.768], [2.767, 5.326, 6.432], [4.871, 3.14, 3.998], [6.533, 10.95, 9.902], [7.043, 4.08, 1.715], [9.837, 0.464, 8.645], [8.63, 3.534, 10.051], [10.999, 6.098, 7.98], [3.822, 9.717, 0.761], [6.493, 1.226, 6.603], [2.788, 1.099, 5.879], [10.58, 9.187, 10.508], [5.991, 10.705, 3.611], [8.33, 9.502, 6.249], [6.906, 4.527, 6.818], [5.525, 7.655, 7.216], [3.488, 5.774, 1.617], [6.253, 7.196, 3.764], [9.882, 5.988, 1.307], [10.457, 8.919, 3.4], [4.067, 2.734, 8.699], [0.857, 3.277, 3.017], [0.35, 9.381, 6.614], [3.157, 8.787, 4.712]], "N": [[1.813, 1.366, 9.068], [1.219, 2.23, 0.63], [10.627, 8.292, 1.17], [2.516, 10.296, 6.478], [4.933, 0.583, 8.437], [9.55, 4.479, 5.98], [7.707, 5.34, 11.257], [7.295, 6.674, 5.826], [1.814, 5.98, 9.235], [10.337, 10.923, 4.681], [2.014, 8.351, 0.004], [11.079, 1.595, 6.8], [5.399, 5.277, 2.704], [6.087, 10.82, 0.857], [10.947, 3.668, 8.652], [10.021, 6.729, 9.892], [7.075, 3.13, 4.784], [1.534, 8.045, 3.071], [7.444, 8.369, 11.117], [9.927, 2.125, 3.837], [6.799, 6.771, 8.994], [1.337, 1.469, 4.23], [4.76, 6.341, 10.936]], "O": [[3.298, 3.98, 10.804], [7.811, 1.935, 0.115], [1.283, 7.176, 5.853], [3.135, 3.516, 2.25], [1.067, 8.793, 8.8], [5.553, 2.081, 1.775], [4.799, 0.797, 4.712], [10.105, 9.87, 8.036], [7.672, 11.473, 5.051], [2.115, 3.24, 7.107], [10.023, 7.899, 5.848], [8.003, 8.865, 3.034], [3.011, 0.258, 11.396], [6.289, 3.765, 9.325], [10.781, 6.455, 3.626], [8.127, 0.359, 2.381], [8.651, 4.974, 3.25], [4.844, 9.169, 9.829], [10.131, 3.614, 0.451], [4.609, 8.87, 2.825], [0.811, 5.857, 1.094], [5.925, 9.273, 5.507], [4.791, 3.209, 6.442], [1.894, 5.124, 4.135], [8.417, 2.476, 7.774], [4.363, 5.444, 8.217], [7.754, 11.09, 7.932], [8.885, 10.874, 11.166], [11.357, 0.062, 10.768], [4.279, 6.861, 5.432]], "Sc": [[7.886, 9.691, 1.063], [9.23, 6.207, 4.995], [3.3, 2.334, 0.73]]}}, "structure_relaxed_by_dft": {"cubic_cell_side_angstrom": 11.518, "positions_angstrom": {"Al": [[0.946, 7.716, 1.321], [8.961, 0.583, 3.976], [3.531, 5.551, 9.835], [1.763, 7.645, 9.913], [11.187, 1.158, 4.971], [1.412, 0.922, 10.852], [6.821, 0.955, 1.179], [0.791, 2.456, 8.001], [9.996, 3.117, 7.116], [8.829, 3.572, 4.456], [6.18, 5.344, 10.138], [8.219, 6.909, 10.261], [5.832, 7.784, 10.402], [1.005, 6.623, 4.13]], "La": [[0.74, 4.169, 10.822], [10.107, 1.242, 0.954], [3.081, 10.704, 8.789], [2.793, 5.332, 6.465], [4.871, 3.168, 4.02], [6.559, 10.926, 9.922], [7.068, 4.082, 1.743], [9.858, 0.482, 8.662], [8.65, 3.562, 10.074], [11.06, 6.105, 8.052], [3.812, 9.735, 0.776], [6.501, 1.228, 6.622], [2.761, 1.12, 5.887], [10.627, 9.197, 10.539], [6.004, 10.763, 3.603], [8.361, 9.548, 6.22], [6.906, 4.558, 6.855], [5.578, 7.705, 7.236], [3.486, 5.795, 1.663], [6.302, 7.204, 3.794], [9.906, 6.01, 1.309], [10.511, 8.968, 3.404], [4.076, 2.744, 8.718], [0.835, 3.312, 2.982], [0.367, 9.412, 6.628], [3.19, 8.778, 4.728]], "N": [[1.804, 1.379, 9.103], [1.224, 2.228, 0.645], [10.666, 8.297, 1.178], [2.539, 10.329, 6.502], [4.941, 0.583, 8.496], [9.561, 4.512, 6.02], [7.71, 5.345, 11.306], [7.365, 6.733, 5.867], [1.818, 5.971, 9.289], [10.348, 10.999, 4.639], [1.994, 8.398, 11.499], [11.104, 1.611, 6.81], [5.417, 5.292, 2.711], [6.099, 10.825, 0.864], [10.967, 3.662, 8.687], [10.018, 6.724, 9.926], [7.08, 3.158, 4.836], [1.607, 8.009, 3.043], [7.431, 8.383, 11.128], [9.927, 2.183, 3.857], [6.8, 6.756, 9.04], [1.327, 1.51, 4.233], [4.754, 6.345, 10.972]], "O": [[3.326, 3.951, 10.825], [7.84, 1.889, 0.052], [1.308, 7.203, 5.835], [3.134, 3.523, 2.245], [1.017, 8.734, 8.8], [5.575, 2.083, 1.757], [4.795, 0.808, 4.737], [10.149, 9.931, 8.04], [7.684, 0.01, 5.043], [2.096, 3.259, 7.142], [10.068, 7.994, 5.76], [8.052, 8.869, 3.038], [3.001, 0.253, 11.446], [6.303, 3.773, 9.345], [10.841, 6.43, 3.625], [8.128, 0.405, 2.377], [8.617, 5.049, 3.302], [4.854, 9.158, 9.806], [10.149, 3.617, 0.48], [4.634, 8.905, 2.845], [0.822, 5.864, 1.07], [5.963, 9.297, 5.5], [4.76, 3.246, 6.451], [1.929, 5.122, 4.139], [8.441, 2.498, 7.793], [4.36, 5.428, 8.26], [7.763, 11.121, 7.941], [8.938, 10.841, 11.234], [11.388, 0.069, 10.79], [4.329, 6.859, 5.473]], "Sc": [[7.904, 9.672, 1.065], [9.273, 6.251, 5.021], [3.32, 2.341, 0.735]]}}, "run_times": ["melt and quench on the learned potential PET-MAD-S 1.6 (with VASP's single points, to correct its pressure), 6 runs (96 to 103 atoms): 5,453 to 6,613 s each on 4 vCPUs (AMD EPYC).", "r²SCAN+rVV10 relaxation in VASP, 6 runs (96 to 103 atoms): 786 to 2,583 s each on 16 vCPUs (AMD EPYC, Intel Xeon).", "r²SCAN response to a field in VASP, 4 runs (96 to 103 atoms): 2,902 to 6,145 s each on 16 vCPUs (AMD EPYC).", "r²SCAN+rVV10 force constants in VASP, 4 runs (96 to 103 atoms): 1,264 to 1,486 s each on 16 vCPUs (AMD EPYC, Intel Xeon).", "r²SCAN+rVV10 elastic constants in VASP, 6 runs (96 to 103 atoms): 1,533 to 5,117 s each on 16 vCPUs (AMD EPYC, Intel Xeon).", "HSE06 levels in VASP, 4 runs (96 to 103 atoms): 490 to 674 s each on 16 vCPUs (AMD EPYC).", "r²SCAN optical spectrum in VASP, 4 runs (96 to 103 atoms): 1,104 to 2,170 s each on 16 vCPUs (AMD EPYC)."]}